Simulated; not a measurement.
{"formula": "Nd2Zr2O7", "space_group": "Fd-3m", "property": "electric field gradients and quadrupole couplings", "method": {"name": "r²SCAN", "program": "our DFT code", "known_error": "In our tests on 74 crystals, 83 quadrupole couplings of various elements lay typically 10% from the measured ones, and within 25% four times in five, though small ones can be far off."}, "notes": ["The gradients are for atoms at rest. Vzz is the tensor's principal value of largest size. A coupling is the size of eQVzz/h, for the isotope's tabulated quadrupole moment Q (Stone, IAEA, INDC(NDS)-0833, 2021). A site's number counts its element's sites in the structure's order.", "Any hyperfine field from the 4f moments of Nd is left out.", "The remaining notes are on the crystal's structure and ground state.", "Nd is calculated as trivalent, with its 4f electrons held in the core, so their moment and levels are left out. Its PAW file is pslibrary's, regenerated with an added f projector that was set by agreement with VASP.", "The gap in r²SCAN is usually too narrow, but the 4f levels that are left out, above all Pr's and Tb's, can really lie inside a wide gap, and make the real one narrower still."], "caution": "Some of these results are doubtful; see the notes after them.", "values": {"sites": {"Nd": {"Vzz_1e21_V_per_m2": null}, "Zr": {"Vzz_1e21_V_per_m2": 13.2, "asymmetry": 0.0, "isotope": "91Zr", "quadrupole_coupling_size_MHz": 56.4, "highest_NQR_line_MHz": 16.9}, "O1": {"Vzz_1e21_V_per_m2": 0.0}, "O2": {"Vzz_1e21_V_per_m2": 2.27, "asymmetry": 0.96, "Vzz_axis": "along ⟨100⟩", "isotope": "17O", "quadrupole_coupling_size_MHz": 1.41, "highest_NQR_line_MHz": 0.374}}}, "structure": {"origin_choice": 2, "cell": {"a": 10.709}, "sites": [["Nd", "16c", 0, 0, 0], ["Zr", "16d", 0.5, 0.5, 0.5], ["O", "8a", 0.125, 0.125, 0.125], ["O", "48f", 0.4157, 0.125, 0.125]], "relaxed_in": "r²SCAN", "starting_structure": "a measured one from the Crystallography Open Database"}, "ground_state": {"method": "r²SCAN", "program": "our DFT code", "energy_above_hull_meV_per_atom": 0, "magnetic_order_without_4f_moments": "none"}, "notes_on_the_results": {"notes": ["In 10²¹ V/m², Vzz comes out as −19.6 (asymmetry 0.00) at Nd. That isn't given as a value, since the 4f electrons are frozen as a round shell, which leaves out their own gradient.", "By Löwdin's projections, O2's p orbital along the axis of Vzz holds 1.66 electrons, and the two across it 1.68 each on average. These counts move charge from anions to cations, so they compare only between sites with like neighbours, and to about 0.03 electron. In our tests an imbalance of under 0.2 electron followed the gradient poorly.", "Where the asymmetry is near 1, Vzz's sign and axis say little.", "The remaining notes are on the crystal's structure and ground state.", "Learned potentials relaxed some other structures of this formula and put them higher, and DFT didn't calculate them, so one may still be lower."]}, "run_times": {"this_property": ["Our DFT code, r²SCAN single point with electric field gradients (22 atoms, 5×5×5 k-mesh): 9 s on 4 vCPUs (AMD EPYC).", "Our DFT code, r²SCAN single point (22 atoms, 5×5×5 k-mesh): 14 s on 4 vCPUs (AMD EPYC).", "Together these used 92 vCPU-seconds."]}}